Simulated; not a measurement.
{"formula": "HgCd2SeS2", "space_group": "Cmc2_1", "property": "point defect", "of": {"defect": "Cd vacancy"}, "method": {"name": "r²SCAN+rVV10 supercell at one k-point, searched from several starting structures in PBEsol, corrected for its size, and set against HSE06's band edges", "program": "VASP 6.6.1, with our DFT code for the band edges and the permittivity, and pydefect 0.10.1 for the correction"}, "notes": ["Charges from +4 to −2 were calculated, in a supercell of 48 atoms whose images lie 10.0 Å apart. There, at one mean-value k-point, away from Γ, VASP relaxed 42 defect structures with PBEsol, and then, with r²SCAN+rVV10, the best at each charge that the defect held. A relaxation stops, often at its first step in the second functional, once it is predicted to gain under 4 meV more in the first or 8 meV in the second, and that gain is counted. One that runs out of steps may have up to 50 meV left. The size correction (after Kumagai and Oba) uses a static permittivity of 11.2 to 13.3 by axis.", "At a charge of 0 or above, the vacancy's holes can bond the anions around it in many ways. So further starting structures brought those anions together, or moved one towards the empty site. The most promising new structures, if any, were also relaxed in r²SCAN+rVV10, and count where it finds them clearly lower. A still lower one isn't ruled out.", "The remaining notes are on the crystal's structure and ground state.", "Without spin–orbit coupling, a narrow gap in r²SCAN+rVV10 of a compound of Sb, Te, Hg or Tl can be too wide as well as too narrow."], "caution": "Some of these results are doubtful; see the notes after them.", "values": {"host_band_gap_eV": 1.39, "stable_charges": [2, 0, -2], "transition_levels": [{"charges": "+2/0", "above_valence_band_eV": 0.51, "below_conduction_band_eV": 0.88}, {"charges": "0/-2", "above_valence_band_eV": 0.71, "below_conduction_band_eV": 0.69}], "formation_energy_with_fermi_level_at_valence_band_top_eV": {"+4": 1.07, "+2": 0.84, "+1": 1.7, "0": 1.86, "-2": 3.27}, "formation_energy_with_fermi_level_in_mid_gap_eV": 1.86, "growth_for_these_energies": {"favours_the_defect": "most", "chemical_potentials_from_elements_at_0_K_eV": {"Cd": -1.57}, "in_equilibrium_with": ["the phases into which the crystal would decompose, in its place", "elemental S", "solid CdS from the Materials Project"]}, "opposite_growth": {"chemical_potentials_from_elements_at_0_K_eV": {"Cd": -0.95}, "in_equilibrium_with": ["the phases into which the crystal would decompose, in its place", "elemental Hg", "solid HgSe from the Materials Project", "solid CdSe from the Materials Project"], "adds_to_formation_energy_eV": 0.63}}, "structure": {"cell": {"a": 12.623, "b": 7.278, "c": 6.87}, "sites": [["Hg", "4a", 0, 0.1774, 0], ["Cd", "8b", 0.1722, 0.3383, 0.4831], ["Se", "4a", 0, 0.1718, 0.6115], ["S", "8b", 0.1696, 0.3363, 0.114]], "relaxed_in": "r²SCAN+rVV10", "starting_structure": "a calculated one from the Alexandria database"}, "ground_state": {"method": "r²SCAN+rVV10", "program": "our DFT code", "energy_above_hull_meV_per_atom": 29, "magnetic_order": "none"}, "notes_on_the_results": {"notes": ["Aligned by the mean electrostatic potential, HSE06's valence-band top lies 0.32 eV below r²SCAN+rVV10's, and its conduction-band bottom 0.27 eV above r²SCAN+rVV10's, whose gap is 0.80 eV with the supercell's settings. These values leave out spin–orbit coupling, which narrows the ground state's gap by 0.03 eV. Unless it is said below, a deep level stays put while those edges move, so its depth changes by that edge's shift.", "The level (+2/0) takes more than one electron at once (negative U), and there the charge +1 lies 0.35 eV higher. The level (0/−2) takes more than one electron at once (negative U), and there the charge −1 lies 0.10 eV higher with its hole self-trapped (and its self-interaction taken out).", "At a charge of −2, its 3 nearest S (at first 2.53 Å away) move about 0.2 Å inwards, and its nearest Se (at first 2.64 Å away) moves about 0.4 Å inwards. At a charge of 0, one Se atom nearby moves 1.0 Å towards the site, and then has 1 S at 2.25 Å, 1 Hg at 2.68 Å and 1 Cd at 2.72 Å. At a charge of +2, one Se atom nearby moves 3.2 Å, into the empty site, and then has 3 S at 2.42 to 2.47 Å.", "At a charge of +4 it or the atoms near it can rearrange, but the best such structure that was found misses being stable by 0.23 eV where it comes nearest: one S atom nearby moves 2.3 Å, into the empty site, and then has 1 S at 2.10 Å and 1 Se at 2.13 Å, and 4 atoms have between them formed 1 S–S bond of 2.10 Å and 2 S–Se bonds of 2.13 to 2.27 Å.", "These energies put the crystal 29 meV per atom above its competing phases of other formulas, which is within the functional's error, so it is taken as level with them, which narrows the chemical potentials' range or fixes them.", "The following capture's numbers are only for information, and aren't settled, since one of its two states is never stable. At a charge of −1 the defect can capture an electron from the conduction-band bottom, which frees 0.79 eV. The atoms then move, by 8.7 amu^½ Å in mass-weighted distance, and give 0.46 eV to phonons, so the emission peaks at 0.33 eV. Of that relaxation, 0.10 eV is the correction for the cell's size, mostly for the ions' polarisation beyond it. The motion and its forces are only those within the cell. By the forces that set off that motion, the phonons' mean energy is 13 meV, and so the Huang–Rhys factor is 34. That makes the band 0.18 eV wide at half its height in the cold, and 0.37 eV at 300 K. The two states' parabolas cross 0.06 eV up, which is the classical barrier to capture without light. Any error in HSE06's gap passes into these energies. This capture is at the level (−1/−2), 0.60 eV above the valence-band top and 0.79 eV below the conduction-band bottom. That isn't among the levels above, since the state at a charge of −1 misses being stable by 0.10 eV where it comes nearest. In that state the hole traps itself. 59% of its orbital is on one Se. The Se's 2 bonds to Hg, of 2.59 Å, lengthen by between 0.07 and 0.13 Å, and its bond to Cd, of 2.62 Å, lengthens by 0.06 Å. The Se moves 0.48 Å relative to those neighbours.", "With the Fermi level at the valence-band top, the formation energy is 2.67 eV at a charge of −1. By these runs that charge is never stable.", "At a charge of +2 it has in effect become Se on Cd's site beside a vacancy of Se. No barrier to that change was calculated, so a plain vacancy may persist, with other levels. Only the nearest neighbours are listed, so longer bonds may be left out."], "on_the_method": {"known_error": "This sort of defect wasn't checked systematically, but donors' levels deeper than 0.1 eV were 0.4 eV from measured ones on average, and anion vacancies' 0.6 eV; formation energies were 0.5 eV off for Schottky and Frenkel pairs, nearly all in halides, and a like calculation of neutral oxygen vacancies was 0.8 eV off."}}, "run_times": {"this_property": ["Our DFT code, r²SCAN single point, 2 runs (12 atoms): 14 s (36 k-points) and 27 s (120 k-points) on 4 vCPUs (AMD EPYC).", "Our DFT code, r²SCAN single point with band energies (12 atoms, 72 k-points, bands at 84 k-points): 18 s on 16 vCPUs (AMD EPYC).", "Our DFT code, r²SCAN single point with band energies (12 atoms, 72 k-points, bands at 4 k-points): 24 s on 4 vCPUs (AMD EPYC).", "Our DFT code, HSE06 single point (12 atoms, 60 k-points): 1.8 min on 16 vCPUs (AMD EPYC).", "Our DFT code, r²SCAN single point with band energies (12 atoms, 64 k-points, bands at 4 k-points): 17 s on 4 vCPUs (AMD EPYC).", "Our DFT code, r²SCAN DFPT Γ-point phonons, permittivity and Born charges with their ground state (12 atoms, 72 k-points, further k-points of its own for the field's response): 1.8 min on 16 vCPUs (AMD EPYC).", "pydefect, finite-size charge corrections, 48 runs: 2 to 3 s each on 4 vCPUs, summing to 1.8 min.", "Its runs, timed or not, include those on the perfect crystal, and any on an element, but not those behind its hull of competing phases."]}}